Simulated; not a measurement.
{"formula": "Gd2YNi3Al3", "space_group": "Amm2", "property": "orbital make-up of the electronic states", "method": {"name": "r²SCAN, with Löwdin's projections of the states", "program": "our DFT code", "known_error": "In our tests on 61 crystals, our DFT code and VASP agreed within 0.05 eV on a centre and 1 point on a share nine times in ten, but another choice of orbitals often changes a share by 10 to 60% of itself, and typically moves a centre by 0.1 eV, or by 0.3 for an early metal's d and 0.7 for a metal's p."}, "notes": ["Our DFT code projects the states on free atoms' orbitals, made orthogonal by Löwdin's method, and our own script averages over energy, so counts and shares are approximate.", "A shell's centre is the mean energy of the middle 80% of its filled states, over all its element's atoms, and its marks are the means around their 10% and 90% points. Its count includes its share of the bonds, so a formally empty shell has one too.", "r²SCAN puts Gd's filled 4f states about 3 eV too high, and its empty ones too low.", "Energies are from the Fermi level, and states are counted down to −12 eV, or −17 for Gd 5d, Y 4d and Al 3p. A shell may have gaps between its marks, so its centre is a mean and needn't be a level. Weight in a distant band can pull a mark far out, and the centre too.", "Densities of states are of both spins, and are converged to about 5%, except beside narrow peaks and in dips. Those at the Fermi level are averaged over about 0.1 eV, so beside a steep edge they take in its tail.", "The rest of the states lies in shells that aren't named, such as most elements' outer s, or in no orbital, as between the atoms. Most metals' empty p shells aren't projected on, so their neighbours' counts and shares take in part of that weight.", "The d shells of Gd and Y are wide enough to take in part of the neighbours' states, so their weight in the filled states and at the Fermi level can be too high.", "These states are calculated without spin–orbit coupling, which would split Gd 4f.", "The remaining notes are on the crystal's structure and ground state.", "r²SCAN can choose the wrong magnetic order in a metal."], "values": {"filled_shells": {"Gd 5d": {"electrons_per_atom": 2.3, "centre_eV": -2.23, "lower_mark_eV": -4.9, "upper_mark_eV": -0.3}, "Gd 4f": {"electrons_per_atom": 7.1, "centre_eV": -4.82, "lower_mark_eV": -4.9, "upper_mark_eV": -4.8}, "Y 4d": {"electrons_per_atom": 2.2, "centre_eV": -2.2, "lower_mark_eV": -4.8, "upper_mark_eV": -0.3}, "Ni 3d": {"electrons_per_atom": 8.9, "centre_eV": -1.92, "lower_mark_eV": -2.7, "upper_mark_eV": -1.1}, "Al 3p": {"electrons_per_atom": 2.3, "centre_eV": -2.6, "lower_mark_eV": -5.7, "upper_mark_eV": -0.4}}, "states_at_the_fermi_level_per_eV_per_atom": 0.63, "mean_states_per_eV_per_atom_in_ranges_from_the_fermi_level": {"−1.5 to 0 eV": 0.72, "−0.3 to 0 eV": 0.67, "0 to 0.3 eV": 0.65, "0 to 1.5 eV": 0.51}, "shares_at_the_fermi_level_percent": {"Al 3p": 29, "Gd 5d": 23, "Ni 3d": 22, "Y 4d": 12, "Gd 4f": 1, "the rest": 12}, "states_at_the_fermi_level_per_eV_per_atom_of_its_element": {"Gd 5d": 0.67, "Gd 4f": 0.039, "Y 4d": 0.67, "Ni 3d": 0.42, "Al 3p": 0.56}}, "structure": {"cell": {"a": 3.983, "b": 11.979, "c": 6.864}, "sites": [["Gd", "4d", 0, 0.2085, 0], ["Y", "2a", 0, 0, 0.3745], ["Ni", "2a", 0, 0, 0.7925], ["Ni", "4e", 0.5, 0.1675, 0.2915], ["Al", "2b", 0.5, 0, 0.0235], ["Al", "4e", 0.5, 0.1148, 0.6741]], "relaxed_in": "r²SCAN", "starting_structure": "a calculated one from the Open Quantum Materials Database"}, "ground_state": {"method": "r²SCAN", "program": "our DFT code", "energy_above_hull_meV_per_atom": 6, "magnetic_order": "antiferromagnetic"}, "notes_on_the_results": {"notes": ["Within 1.5 eV of the Fermi level the density of states, per eV and atom and averaged over about 0.1 eV, is highest (1.19) at the lower end of that range. Within 1.5 eV of the Fermi level it is lowest (0.34) at +1.35 eV."]}, "run_times": {"this_property": ["Our DFT code, r²SCAN single point with density of states (18 atoms, 6×6×6 k-mesh, 11×11×11 k-mesh for the density of states, spin-polarised): 3.9 min on 16 vCPUs (Intel Xeon)."]}}